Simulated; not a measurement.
{"formula": "LaF3", "space_group": "Pnma", "property": "electric field gradients and quadrupole couplings", "method": {"name": "r²SCAN", "program": "dft", "known_error": "In our tests on 74 crystals, 83 quadrupole couplings of various elements lay typically 10% from the measured ones, and within 25% four times in five, though small ones can be far off."}, "notes": ["The gradients are for atoms at rest. Vzz is the tensor's principal value of largest size. A coupling is the size of eQVzz/h, for the isotope's tabulated quadrupole moment Q (Stone, IAEA, INDC(NDS)-0833, 2021). A site's number counts its element's sites in the structure's order.", "The remaining notes are on the crystal's structure and ground state.", "The gap of a halide in r²SCAN is typically 25 to 35% too narrow, by our tests."], "caution": "The crystal's structure or ground state is in some doubt; see the notes after the results.", "structure": {"cell": {"a": 6.995, "b": 7.32, "c": 4.468}, "sites": [["La", "4c", 0.1372, 0.25, 0.0576], ["F", "4c", 0.4847, 0.25, 0.9366], ["F", "8d", 0.1648, 0.5694, 0.9091]], "relaxed_in": "r²SCAN", "starting_structure": "a guess, made by putting other elements into another crystal's structure, and relaxing or resizing it with learned potentials"}, "values": {"sites": {"La": {"Vzz_1e21_V_per_m2": 11.1, "asymmetry": 0.41, "Vzz_axis": "towards a neighbouring F", "isotope": "139La", "quadrupole_coupling_size_MHz": 55.1, "highest_NQR_line_MHz": 11.6}, "F1": {"Vzz_1e21_V_per_m2": -3.11, "asymmetry": 0.36}, "F2": {"Vzz_1e21_V_per_m2": -2.92, "asymmetry": 0.45}}}, "measured": ["Measured on LaF3 (P-3c1): field gradient asymmetry 0.82 (for La, by nuclear magnetic resonance, on a powder).", "Measured on LaF3 (P-3c1): quadrupole coupling 15.9 MHz (for La, for ¹³⁹La, by nuclear magnetic resonance, on a powder)."], "ground_state": {"method": "r²SCAN", "program": "dft", "energy_above_hull_meV_per_atom": 12, "magnetic_order": "none"}, "notes_on_the_results": {"notes": ["The remaining notes are on the crystal's structure and ground state.", "The crystal lies 12 meV per atom above another structure of this formula, a measured one (COD 9017319) in space group P-3c1."]}, "run_times": {"this_property": ["r²SCAN single point with electric field gradients (16 atoms, 168 k-points): 21 s on 4 vCPUs (Intel Xeon)."]}}